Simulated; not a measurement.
{"formula": "MgTiWO6", "space_group": "P-31c", "property": "effective masses", "method": {"name": "r²SCAN without spin–orbit coupling or phonons, as the bare bands' conductivity masses, averaged over each edge's carriers at 300 K", "program": "The DFT code and BoltzTraP2 26.3.1"}, "notes": ["A carrier's mass is the harmonic mean over directions.", "The distance to the next band is the least at one k-point, among the states within 0.1 eV of the edge.", "Spin–orbit coupling on its heavy atoms can change the masses markedly.", "Coordinates of k are in the reciprocal axes of the conventional cell.", "The remaining notes are on the crystal's structure and ground state.", "In a wide-gap oxide of Ti, V, Nb, Ta, Mo or W, the gap in r²SCAN is typically 0 to 15% below the measured edge of absorption, by our tests."], "caution": "Some of these results are doubtful; see the notes after them.", "values": {"electron_mass_mₑ": 5.9, "electron_masses_by_direction_mₑ": {"in the ab plane": 4.6, "along c": 13}, "electron_density_of_states_mass_mₑ": 14, "effective_density_of_conduction_states_at_300_K_per_cm3": 1.2e+21, "conduction_bottom_at": "M", "distance_to_the_next_conduction_band_eV": 0.0, "hole_mass_mₑ": 2.0, "hole_masses_by_direction_mₑ": {"in the ab plane": 5.9, "along c": 0.84}, "hole_density_of_states_mass_mₑ": 6.7, "effective_density_of_valence_states_at_300_K_per_cm3": 4.4e+20, "valence_top_at": "near k = (0.18, 0, 0)", "distance_to_the_next_valence_band_eV": 0.01}, "structure": {"cell": {"a": 5.034, "c": 9.008}, "sites": [["Mg", "2b", 0, 0, 0], ["Ti", "2c", "1/3", "2/3", 0.25], ["W", "2d", "2/3", "1/3", 0.25], ["O", "12i", 0.0059, 0.3557, 0.6345]], "relaxed_in": "r²SCAN", "starting_structure": "a calculated one from the Alexandria database"}, "ground_state": {"method": "r²SCAN", "program": "dft", "energy_above_hull_meV_per_atom": 83, "magnetic_order": "none"}, "notes_on_the_results": {"on_the_method": {"known_error": "We have no test on bands as narrow as its electrons', whose masses depend strongly on the functional, and whose real carriers often hop as small polarons, while in our tests the holes' masses of nine semiconductors were 13% off HSE06's."}}, "run_times": {"this_property": ["r²SCAN single point with band energies, 2 runs (18 atoms, 48 k-points): 6 s (bands at 2 k-points) and 13 s (bands at 40 k-points) on 4 vCPUs (AMD EPYC).", "r²SCAN single point with band energies, 4 runs (18 atoms, 48 k-points): from 12 s (bands at 255 k-points) to 20 s (bands at 320 k-points) on 16 vCPUs (AMD EPYC), summing to 64 s.", "BoltzTraP2, band interpolation and Boltzmann transport (18 atoms, 11 bands, 516 irreducible k-points): 14 s on 4 vCPUs (AMD EPYC).", "Together these used 19 vCPU-minutes."]}}